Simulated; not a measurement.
{"formula": "Ga7AlAs8", "space_group": "F-43m", "property": "core-level shift in X-ray photoemission", "of": {"line": "Ga 2p", "reference": "gallium, in space group 64"}, "method": {"name": "r²SCAN without spin–orbit coupling, with a core electron taken out of one atom in a supercell of 64 atoms, and the valence electrons relaxed (ΔSCF). Our own script subtracts the reference crystal's result", "program": "VASP 6.6.1, with our DFT code and pydefect 0.10.1 for a charged supercell's images", "known_error": "In our tests on 31 lines of mostly covalent crystals with a gap and no oxygen or halogen, it missed the measured shifts by 0.3 eV on average, usually too high, and by about 0.9 in diamond, AlN and ZnS, while in ionic oxides most shifts were about 1 eV too high."}, "notes": ["The hole leaves the supercell charged. The screening part includes a correction of +0.16 eV for its periodic images, with the electrons' permittivity of 11.1 that our DFT code gives in r²SCAN.", "Counted from the valence band's top, as the known error's measurements of such crystals are too, a shift tells as much of that top as of the atom's charge. Counted from the Fermi level, as most spectra are, the line would lie higher by up to that top's real distance from the conduction band. The top is r²SCAN's, whose error differs between kinds of state, so a small shift between two crystals with unlike tops may be the functional's.", "The sites of Ga are numbered as the structure lists them, and a value without a site is the mean over its atoms.", "A positive shift is a higher binding energy than the reference's. The initial-state part is from the level's depth in the ground state, and the screening part is positive where the hole is screened less well than in the reference. Satellites, vibrations and surfaces are left out.", "The level's depth is from the crystal's own cell, and the screening part from two runs of the supercell with the same settings, with the hole and without. There the hole's atom is a species of its own, and the others may have softer PAW files.", "The reference was calculated at its measured structure."], "values": {"binding_energy_from_the_valence_band_top_eV": 1116.63, "binding_energy_shift_eV": 0.23, "initial_state_part_eV": -0.37, "screening_part_eV": 0.6, "binding_energy_from_the_valence_band_top_by_site_eV": {"Ga1": 1116.61, "Ga2": 1116.63}, "binding_energy_shift_by_site_eV": {"Ga1": 0.21, "Ga2": 0.23}, "initial_state_part_by_site_eV": {"Ga1": -0.38, "Ga2": -0.37}, "screening_part_by_site_eV": {"Ga1": 0.59, "Ga2": 0.6}, "counted_from": "the valence band's top", "reference_counted_from": "the Fermi level"}, "structure": {"cell": {"a": 11.337}, "sites": [["Ga", "4a", 0, 0, 0], ["Ga", "24g", 0.0002, 0.25, 0.25], ["Al", "4b", 0.5, 0.5, 0.5], ["As", "16e", 0.3751, 0.3751, 0.3751], ["As", "16e", 0.875, 0.875, 0.875]], "relaxed_in": "r²SCAN", "starting_structure": "an ordered model of a disordered alloy, made by putting other elements into a structure from the Materials Project or the Crystallography Open Database and relaxing it with the learned potential PET-OMat"}, "ground_state": {"method": "r²SCAN", "program": "our DFT code", "energy_above_hull_meV_per_atom": 1, "magnetic_order": "none"}, "notes_on_the_results": {"notes": ["The remaining notes are on the crystal's structure and ground state.", "At its size, the gap in r²SCAN is typically 20 to 40% too narrow, by our tests, and can be under half the real one."]}, "run_times": {"this_property": ["Our DFT code, r²SCAN DFPT permittivity and Born charges with their ground state (16 atoms, 5×5×5 k-mesh, further k-points of its own for the field's response): 51 s on 16 vCPUs (AMD EPYC).", "pydefect, image-charge correction: 2 s on 4 vCPUs (AMD EPYC).", "Its runs, timed or not, include those on its reference."]}}